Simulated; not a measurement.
{"formula": "AgBrCl", "space_group": "Cm", "property": "electric field gradients and quadrupole couplings", "method": {"name": "r²SCAN+rVV10", "program": "dft", "known_error": "In our tests on 74 crystals, none a known magnet or with a U, 83 quadrupole couplings lay typically 10% from the measured ones, but small ones can be far off, and in four salts with nearly degenerate d orbitals Fe's Mössbauer splittings were mostly 1.6 to 3 times too large."}, "notes": ["The gradients are for atoms at rest. Vzz is the tensor's principal value of largest size. A coupling is the size of eQVzz/h, for the isotope's tabulated quadrupole moment Q (Stone, IAEA, INDC(NDS)-0833, 2021).", "The gradients are those of the magnetic state, whose order, uneven filling of the orbitals or slight distortion can give a site a gradient or an asymmetry that the structure's symmetry forbids. Where it makes a site's atoms differ, the largest is given. An NQR line leaves out the hyperfine field of that order, which would split it.", "The remaining notes are on the crystal's structure and ground state.", "Without a U, r²SCAN+rVV10 can turn an insulating oxide or halide with moments into a metal.", "r²SCAN+rVV10 can give a metal moments that are too large, or that the real one lacks, and can choose the wrong order."], "caution": "Some of these results are doubtful; see the notes after them.", "structure": {"cell": {"a": 7.233, "b": 3.67, "c": 6.795, "beta": 121.96}, "sites": [["Ag", "2a", 0, 0, 0], ["Br", "2a", 0.512, 0, 0.2752], ["Cl", "2a", 0.502, 0, 0.7546]], "relaxed_in": "r²SCAN+rVV10", "starting_structure": "a calculated one from the Open Quantum Materials Database"}, "values": {"sites": {"Ag": {"Vzz_1e21_V_per_m2": -3.92, "asymmetry": 0.3}, "Br": {"Vzz_1e21_V_per_m2": -31.7, "asymmetry": 0.15, "isotope": "79Br", "quadrupole_coupling_size_MHz": 236, "highest_NQR_line_MHz": 119}, "Cl": {"Vzz_1e21_V_per_m2": -12.5, "asymmetry": 0.08, "Vzz_axis": "at 88° to its shortest bond (to Ag)", "isotope": "35Cl", "quadrupole_coupling_size_MHz": 24.7, "highest_NQR_line_MHz": 12.4}}}, "ground_state": {"method": "r²SCAN+rVV10", "program": "dft", "energy_above_hull_meV_per_atom": 31, "magnetic_order": "antiferromagnetic"}, "notes_on_the_results": {"notes": ["By Löwdin's projections, Cl's p orbital along the axis of Vzz holds 1.96 electrons, and the two across it 1.75 each on average. These counts move charge from anions to cations, so they compare only between sites with like neighbours, and to about 0.03 electron. In our tests such counts followed large changes of a gradient, but not always those of about 10%.", "At Ag and Br, a coarser mesh of k-points may change the gradient by up to a quarter, or by 0.04 × 10²¹ V/m² where it is small."]}, "run_times": {"this_property": ["r²SCAN+rVV10 single point with electric field gradients, 2 runs (6 atoms, spin-polarised): 87 s (2,688 k-points) and 89 s (1,296 k-points) on 16 vCPUs (Intel Xeon).", "r²SCAN+rVV10 single point (6 atoms, 1,500 k-points, spin-polarised): 49 s on 16 vCPUs (Intel Xeon).", "Together these used 60 vCPU-minutes."]}}